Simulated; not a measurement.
{"material": "3 layers of WSe₂, stacked as AbA CaC AcA", "series": ["3 layers of WSe₂: the stacking changes"], "method": "Plane-wave PAW DFT in VASP, with static nuclei and a dipole correction, for a free-standing stack. It's relaxed in r²SCAN+rVV10 at 380 eV and 12×12 k-points, and again in each of rev-vdW-DF2, optB86b-vdW and LDA, on that method's own lattice. The lattice is the lone layer's. HSE06-D3(BJ) gives single points on the r²SCAN+rVV10 structures, at 350 eV and 9×9 k-points. Levels are generalised Kohn–Sham ones, on the mesh and the lines of symmetry, or for HSE06 on its mesh and at the main method's edges and valleys. Spin–orbit coupling is left out unless it's named, and starts with spin were tried in r²SCAN+rVV10. Each layer's type of structure is assumed, and it may never have been made in that form. The stacking is chosen, and keeps its threefold symmetry. It needn't be the lowest. The FFT grids are set by hand, so that compared runs share them, and VASP warns wherever one is under its accurate size.", "definitions": "A stacking's letters are its planes' sites from the bottom, with capitals for the anions and a space between layers. Two layers are parallel if the sites run the same way from the first plane of each to its second. The binding energy is against the layers alone on the same lattice, per area of one interface, and a spacing is between the facing planes of atoms. The potential's step is the electrostatic potential in the vacuum above less that below, and so is positive where the dipole points up. An electron's vacuum level is that much higher below than above. The polarisation is the dipole per area, which is ε₀ times the step. The moved electrons are those that cross the middle of a gap as the layers are put together.", "known_errors": ["Against measurements, r²SCAN+rVV10's mean absolute error, as a share of their mean, is 16% for the steps of BN's and four dichalcogenides' parallel stacks of 2 to 6 layers (chiefly Wang et al., arXiv:2108.07659, and Cao et al., arXiv:2407.20303; 14 values, mostly too low; 18% in changes between like cases, with 13 of 16 the right way; mark met); 0.3% for hexagonal layers' lattice constants, against their bulk crystals' (11 values, mostly too high; 2.2% in changes between like cases, with 53 of 53 the right way; mark met); 1.6% for the distances between layers' middles, against their bulk crystals' (13 values, mostly too high; 3.4% in changes between like cases, with 67 of 67 the right way; mark met). The marks are our own, and were set beforehand.", "r²SCAN+rVV10's steps are 10% off measured ones in bilayers and 20% in thicker stacks, for BN and dichalcogenides. It puts MoS₂'s above those of WS₂, MoSe₂ and WSe₂, where the one study of all four puts it lowest.", "The LDA has no long-range dispersion. Its binding energies in an early sample of bilayers differ from r²SCAN+rVV10's by 34% (144 cases, mostly below, and 50% at worst).", "Band edges and gaps weren't checked against measurements. These methods' gaps, HSE06's included, are usually under a free layer's quasiparticle gap."], "layers": [{"layer": "WSe₂", "structure": "trigonal prismatic (H)", "r²SCAN+rVV10": {"own_lattice_constant_A": 3.303, "strain_percent": 0.0, "size_of_its_own_step_V": 0.0}}], "each_layer_against_the_one_below": ["parallel", "antiparallel"], "lattice_constant_A": {"r²SCAN+rVV10": 3.303, "rev-vdW-DF2": 3.299, "optB86b-vdW": 3.297, "LDA": 3.252}, "binding_energy_meV_per_A2": {"r²SCAN+rVV10": 21.96, "LDA": 12.98}, "spacings_from_the_bottom_A": {"r²SCAN+rVV10": [3.28, 3.265], "rev-vdW-DF2": [3.184, 3.175], "optB86b-vdW": [3.198, 3.186], "LDA": [3.085, 3.067]}, "potential's_step_mV": {"r²SCAN+rVV10": 47.9, "rev-vdW-DF2": 53.4, "optB86b-vdW": 50.7, "LDA": 65.9, "HSE06-D3(BJ)": 44.7}, "methods_agree_on_its_sign": "yes", "polarisation_pC_per_m": {"r²SCAN+rVV10": 0.424, "rev-vdW-DF2": 0.473, "optB86b-vdW": 0.449, "LDA": 0.583, "HSE06-D3(BJ)": 0.396}, "rise_of_the_mean_potential_at_the_atoms_from_each_layer_to_the_next_mV": {"r²SCAN+rVV10": [53.6, -6.6], "rev-vdW-DF2": [61.3, -9.1], "rev-vdW-DF2 with spin–orbit coupling": [60.2, -8.8], "optB86b-vdW": [57.7, -8.2], "LDA": [76.4, -12.2], "HSE06": [51.0, -6.9]}, "electrons_moved_up_across_each_gap_1e12_per_cm2": {"r²SCAN+rVV10": [-1.49, 0.11]}, "gap_eV": {"r²SCAN+rVV10": 1.349, "rev-vdW-DF2": 1.153, "rev-vdW-DF2 with spin–orbit coupling": 0.993, "optB86b-vdW": 1.178, "LDA": 1.078, "HSE06": 1.748}, "valence_and_conduction_edges_against_the_vacuum_above_eV": {"r²SCAN+rVV10": [-5.115, -3.766], "rev-vdW-DF2": [-5.127, -3.974], "rev-vdW-DF2 with spin–orbit coupling": [-5.032, -4.038], "optB86b-vdW": [-5.091, -3.913], "LDA": [-5.105, -4.027], "HSE06": [-5.294, -3.546]}, "their_places": {"r²SCAN+rVV10": ["Γ, with 25%, 57% and 18% on the layers from the bottom", "0.53 of the way from Γ to K, with 16%, 51% and 32% on the layers from the bottom"], "rev-vdW-DF2 with spin–orbit coupling": ["K, with 99%, 1% and 0% on the layers from the bottom", "0.56 of the way from Γ to K, with 24%, 60% and 16% on the layers from the bottom"], "HSE06": ["Γ, with 24%, 57% and 19% on the layers from the bottom", "0.53 of the way from Γ to K, with 17%, 51% and 32% on the layers from the bottom"]}, "r²SCAN+rVV10_structure": {"cell_A": [[2.8606, -1.6516, 0.0], [2.8606, 1.6516, 0.0], [0.0, 0.0, 31.0]], "fractional_positions": {"Se": "0.0000 0.0000 0.2330; 0.0000 0.0000 0.3406; 0.6667 0.6667 0.4463; 0.6667 0.6667 0.5540; 0.0000 0.0000 0.6593; 0.0000 0.0000 0.7669", "W": "0.3333 0.3333 0.2868; 0.0000 0.0000 0.5002; 0.6667 0.6667 0.7131"}}, "run_times": ["r²SCAN+rVV10 relaxation in VASP, 3 runs (3 atoms): 64 to 112 s each on 8 vCPUs (AMD EPYC).", "r²SCAN+rVV10 relaxation in VASP (9 atoms): 343 s on 16 vCPUs (AMD EPYC).", "r²SCAN+rVV10 single point and bands in VASP (9 atoms): 185 s on 16 vCPUs (AMD EPYC).", "rev-vdW-DF2 relaxation in VASP, 3 runs (3 to 9 atoms): 59 to 312 s each on 8 vCPUs (AMD EPYC).", "rev-vdW-DF2 single point and bands in VASP (9 atoms): 90 s on 16 vCPUs (AMD EPYC).", "rev-vdW-DF2 single point and bands with spin–orbit coupling in VASP (9 atoms): 455 s on 32 vCPUs (AMD EPYC).", "optB86b-vdW relaxation in VASP, 3 runs (3 to 9 atoms): 62 to 229 s each on 8 vCPUs (AMD EPYC, Intel Xeon).", "optB86b-vdW single point and bands in VASP (9 atoms): 130 s on 16 vCPUs (AMD EPYC).", "LDA relaxation in VASP, 3 runs (3 to 9 atoms): 25 to 274 s each on 8 vCPUs (AMD EPYC).", "LDA single point and bands in VASP (9 atoms): 61 s on 16 vCPUs (Intel Xeon).", "r²SCAN+rVV10 single points with spin in VASP (9 atoms): 603 s on 16 vCPUs (Intel Xeon).", "r²SCAN+rVV10 single points of the layers, together and alone, in VASP (9 atoms): 241 s on 16 vCPUs (AMD EPYC).", "HSE06-D3(BJ) single point in VASP (9 atoms): 1,754 s on 32 vCPUs (Intel Xeon)."]}